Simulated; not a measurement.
{"formula": "CaYS2", "space_group": "P4/mmm", "property": "electric field gradients and quadrupole couplings", "method": {"name": "r²SCAN", "program": "dft", "known_error": "In our tests on 74 crystals, 83 quadrupole couplings of various elements lay typically 10% from the measured ones, and within 25% four times in five, though small ones can be far off."}, "notes": ["The gradients are for atoms at rest. Vzz is the tensor's principal value of largest size. A coupling is the size of eQVzz/h, for the isotope's tabulated quadrupole moment Q (Stone, IAEA, INDC(NDS)-0833, 2021). A site's number counts its element's sites in the structure's order."], "caution": "Some of these results are doubtful; see the notes after them.", "structure": {"cell": {"a": 3.948, "c": 5.588}, "sites": [["Ca", "1a", 0, 0, 0], ["Y", "1d", 0.5, 0.5, 0.5], ["S", "1b", 0, 0, 0.5], ["S", "1c", 0.5, 0.5, 0]], "relaxed_in": "r²SCAN", "starting_structure": "a calculated one, made by putting other elements into a structure from the Materials Project or the Crystallography Open Database and relaxing it with the learned potential PET-OMat"}, "values": {"sites": {"Ca": {"Vzz_1e21_V_per_m2": 0.22, "asymmetry": 0.0, "isotope": "43Ca", "quadrupole_coupling_size_MHz": 0.218, "highest_NQR_line_MHz": 0.047}, "Y": {"Vzz_1e21_V_per_m2": 0.1, "asymmetry": 0.0}, "S1": {"Vzz_1e21_V_per_m2": -1.3, "asymmetry": 0.0, "Vzz_axis": "along c (towards a neighbouring Ca)", "isotope": "33S", "quadrupole_coupling_size_MHz": 2.19, "highest_NQR_line_MHz": 1.09}, "S2": {"Vzz_1e21_V_per_m2": 1.58, "asymmetry": 0.0, "Vzz_axis": "along c (towards a neighbouring Y)", "isotope": "33S", "quadrupole_coupling_size_MHz": 2.65, "highest_NQR_line_MHz": 1.32}}}, "ground_state": {"method": "r²SCAN", "program": "dft", "energy_above_hull_meV_per_atom": 20, "magnetic_order": "none"}, "notes_on_the_results": {"notes": ["By Löwdin's projections, S1's p orbital along the axis of Vzz holds 1.63 electrons, and the two across it 1.59 each on average; S2's p orbital along the axis of Vzz holds 1.60 electrons, and the two across it 1.64 each on average. These counts move charge from anions to cations, so they compare only between sites with like neighbours, and to about 0.03 electron. In our tests an imbalance of under 0.2 electron followed the gradient poorly.", "At Ca and Y, a coarser mesh of k-points may change the gradient by up to a quarter, or by 0.04 × 10²¹ V/m² where it is small."]}, "run_times": {"this_property": ["r²SCAN single point with electric field gradients (4 atoms, 10,976 k-points): 10 s on 16 vCPUs (AMD EPYC).", "r²SCAN single point with electric field gradients (4 atoms, 4,500 k-points): 15 s on 4 vCPUs (AMD EPYC).", "r²SCAN single point (4 atoms, 2,304 k-points): 14 s on 4 vCPUs (AMD EPYC).", "Together these used 4.6 vCPU-minutes."]}}